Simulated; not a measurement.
{"property": "capture of carriers at a defect's level", "host": "α-Al₂O₃", "formula": "Al2O3", "space_group": "R-3c", "defect": "Ga on a site of Al next to Ge on a site of Al", "symbol": "Ga_Al–Ge_Al", "level": "(-2/-3)", "method": "Every value is calculated by DFT, and not measured, in our plane-wave PAW DFT code. Each is under its method's name: the screened hybrid HSE06; DD-r²SCAN, which is r²SCAN with a share of 1/ε∞ = 0.322 of unscreened exact exchange; the middle-range hybrid HISS; or plain r²SCAN, whose gap is too narrow. The cell has 190 sites, on r²SCAN's lattice, with one mean-value k-point and smooth cutoffs centred on 510 eV (HSE06 and HISS) and 540 eV (DD-r²SCAN and r²SCAN). Each charge's start came from a search of many sites, shapes and spins in r²SCAN and HSE06, on an earlier build. HSE06 relaxed those starts. To find two states that a downhill path joins, one charge's structure is then given the other charge and relaxed. Each method relaxed both states at those spins, and followed each along the line through the minima, with closed shells kept unpolarised. Lower electronic states were searched for at both minima's structures, and not at the other points. The points take a looser SCF tolerance than the default, which moved a test's energy by under 0.2 meV. Where the carrier leaves its orbital on the defect, the difference of the two curves is extended as a straight line. Levels have Kumagai and Oba's correction (Phys. Rev. B 89, 195205), and count from that method's own band edges. The ions beyond the cell are added, as a second vibration that a point charge displaces, to the relaxation energies, Huang–Rhys factors, light, barriers and cross-sections. Cross-sections follow Alkauskas, Yan and Van de Walle (Phys. Rev. B 90, 075202), on each method's anharmonic curves. All take HSE06's electron–phonon coupling with the bands within 26 meV of the edge, uncorrected for the cell's charge, and a point charge's Sommerfeld factor at HSE06's harmonic mean mass. That analysis is by our own code. There is no spin–orbit coupling, dispersion term, vibrational entropy or narrowing of the gap by vibrations.", "lab_check": {"result": "This kind missed most of the marks that were set before it was compared with measurements. Only its levels passed. The figures are HSE06's, mostly for Si, Ge and GaN, and no gate oxide or silicon nitride was checked.", "levels": "Passed in HSE06 and DD-r²SCAN, and missed in the other two. 55 of 57 were found, and missed by 0.13 eV on average (10% of the gap), and by up to 0.67. DD-r²SCAN's missed by 0.13, HISS's by 0.18 and r²SCAN's by 0.28. Differences within a host missed by 0.14 eV, which is 90% of their mean size, though those over 0.2 eV had the right sign in 93% of pairs. The only three in oxides (Ga₂O₃ and ZnO) were all about 0.4 eV too shallow (34 to 71% of their depth). HSE06's gaps of GaN and AlN are 8% too narrow, and the other hybrids' 5 to 16% too wide. Oxides' gaps may be further off.", "relaxation_energies": "Missed. 20 were too large by 0.17 eV on average (53% of the measured mean), as an offset and not a factor, and the other hybrids' were larger still. In GaN about 0.07 eV of that comes from how the measured ones are defined. Changes within a host were good to 28%, and those over 0.1 eV had the right sign in 96% of pairs. Ten phonon energies were 37% too low, largely as they leave out the ions beyond the cell.", "light": "Missed. All 16 energies were too low, by 0.45 eV on average (17%; DD-r²SCAN's missed by 12% and HISS's by 11%) and by up to 1.3 in ZnO, though changes over 0.2 eV within a host all had the right sign. Ten widths in GaN were within 11% on average, but their order was unreliable.", "cross_sections": "Missed badly. 30 of 44 got a value. The 16 that release under three times their relaxation energy were off by a median factor of 10, and by up to 10⁵. The other 14 were off by a median factor of about 6,000, and by up to 10¹⁰ or more, nearly all too low, as were all 7 at attractive centres.", "barriers": "Missed. The cross-sections' own had a value for only 11, which missed by 0.02 eV on average, or as much as their size. Of the 16 classical barriers on the curves, 8 were under 0.1 eV, and the rest were 0.12 to 2.3 eV. So a high barrier or a small cross-section here doesn't show that the real capture is slow."}, "known_error": "A random sample, of 69 levels of 25 defects, was repeated in HSE06 in a cell about twice as large, at one k-point. In gaps over 2 eV the levels moved by 0.3% of the gap on average, the relaxation energies by 1.5% of their mean and the barriers by 5% of theirs. In narrower gaps those were 1.3%, 7% and 27%, the last mostly in a few cases. Cross-sections typically moved under twofold, but at worst by over 10⁵ (in Ge). By the later, fuller set of those repeats, about one in nine distances between the minima, and one in seven Huang–Rhys factors, moved by 10% or more. Searching 26 crossings in all coordinates changed their barriers by about 20% of their mean, and lowered 5 by over 0.1 eV. In a small cell, VASP's HSE06 repeated 172 sums of the two relaxation energies to 0.3% of their mean in the wider gaps, and to 0.5% in the narrower. In one more it ended in another electronic state, and was 55% higher. A barrier that rests on an extended curve is rough. Searching 61 defects again, with three times the random moves, found a lower state at 7 of their 183 stable charges (4%).", "definitions": "Q is the mass-weighted distance along the straight line from the higher charge's minimum (x = 0) to the lower's (x = 1). A charge's relaxation energy is its energy at the other's structure above its own minimum. Its phonon energy is from the cell's curvature along Q about that minimum, and its Huang–Rhys factor counts the phonons in its relaxation. A barrier on the curves is the least classical energy at which the two states meet, with the carrier at its band's edge. Tunnelling or a crossing off the line can make a real activation energy far lower, and a repulsive centre's field adds to it. Marcus's is (released − λ)²/4λ, for the mean relaxation energy λ, where the two are within twofold. A capture is inverted if it releases more than the final charge's relaxation energy. Light's energies are vertical ones, between the level and that band's edge. They're given where they lie in the gap and both charges keep the carrier on the defect, and don't show that it glows. A width is at half height, for a Gaussian. It takes one vibration along the line for all those in the cell, and so is narrower than they would give wherever soft and stiff ones both take part. A cross-section is for direct capture by many phonons alone, into one final structure, and is the coefficient over √(3kT/m), with the density-of-states mass. It leaves out capture through excited or hydrogen-like states, other vibrations, Auger capture and light, so a real one can be far larger. The carrier is taken to be in its band, though many oxides trap holes by themselves. A host's atom between the sites, with an empty site beside it, has sometimes just swung aside by about 1 Å, with its bonds whole. A small v is a vacancy.", "notes_with_values_in_HSE06_unless_they_name_another_method": ["Some of these results are doubtful; see the notes after them."], "band_gap_eV": {"HSE06": 8.11, "DD-r²SCAN": 10.15, "HISS": 9.45, "r²SCAN": 7.15}, "level_above_valence_band_eV": {"HSE06": 7.75, "DD-r²SCAN": 8.88, "HISS": 8.42, "r²SCAN": 7.04}, "distance_between_the_minima_u½Å": {"HSE06": 3.39, "DD-r²SCAN": 3.58, "HISS": 3.58, "r²SCAN": 3.32}, "longest_move_of_an_atom_Å": {"HSE06": 0.57, "DD-r²SCAN": 0.6, "HISS": 0.61, "r²SCAN": 0.55}, "part_of_each_relaxation_energy_from_ions_beyond_the_cell_eV": 0.39, "states": [{"charge": -2, "net_spin_μB": 1, "structure_in_HSE06": "One Ga lies on a 6-fold site of Al, with 6 O at 1.82 to 2.22 Å. One Ge lies 0.77 Å from a 6-fold site of Al, with 3 O at 2.04 to 2.05 Å. Those two atoms are 2.98 Å apart.", "relaxation_energy_eV": {"HSE06": 1.64, "DD-r²SCAN": 1.71, "HISS": 1.73, "r²SCAN": 1.61}, "phonon_energy_meV": {"HSE06": 38, "DD-r²SCAN": 38, "HISS": 38, "r²SCAN": 37}, "Huang_Rhys_factor": {"HSE06": 37.0, "DD-r²SCAN": 38.0, "HISS": 38.0, "r²SCAN": 36.0}}, {"charge": -3, "net_spin_μB": 0, "structure_in_HSE06": "One Ga lies on a 6-fold site of Al, with 6 O at 1.81 to 2.29 Å. One Ge lies 0.70 Å from a 6-fold site of Al, with 3 O at 2.06 to 2.08 Å and 1 Al at 2.42 Å. Those two atoms are 2.87 Å apart. Of the host's other atoms, these have drawn apart: O–Al from 1.97 to 2.59 Å, Al–O from 1.97 to 2.58 Å and Al–O from 1.97 to 2.58 Å.", "relaxation_is_a_rough_one_from_an_extended_curve_in": "r²SCAN", "relaxation_energy_eV": {"HSE06": 1.65, "DD-r²SCAN": 1.85, "HISS": 1.89, "r²SCAN": 1.58}, "phonon_energy_meV": {"HSE06": 40, "DD-r²SCAN": 41, "HISS": 41, "r²SCAN": 39}, "Huang_Rhys_factor": {"HSE06": 35.0, "DD-r²SCAN": 39.0, "HISS": 40.0, "r²SCAN": 34.0}}], "electron_capture": {"reaction": "Ga_Al–Ge_Al(-2) + e⁻ → Ga_Al–Ge_Al(-3)", "centre": "repulsive", "energy_released_eV": {"HSE06": 0.36, "DD-r²SCAN": 1.27, "HISS": 1.02, "r²SCAN": 0.11}, "barrier_on_the_curves_eV": {"DD-r²SCAN": 0.06}, "Marcus's_barrier_eV": {"HSE06": 0.25, "DD-r²SCAN": 0.04, "HISS": 0.09, "r²SCAN": 0.34}, "absorbed_light_that_frees_the_carrier_eV": {"HSE06": 2.0, "DD-r²SCAN": 2.98, "HISS": 2.75, "r²SCAN": 1.72}, "doubts_on_the_cross_section": "With the coupling at Ga_Al–Ge_Al(-2) instead, HSE06 gives 5.7e-22 cm².", "direct_multiphonon_cross_section_at_300_K_cm²": {"HSE06": 2.9e-23, "DD-r²SCAN": 3.9e-19, "HISS": 3.3e-20, "r²SCAN": "under 1e-24"}, "its_range_among_the_hybrids_in_decades": 4.1, "in_HSE06": {"coupling_eV_per_u½Å": 0.031, "coupling_taken_at": "Ga_Al–Ge_Al(-3)", "Sommerfeld_factor_at_300_K": 0.00023, "coefficient_at_300_K_cm³_per_s": 5.5e-16, "cross_section_cm²": {"150 K": "under 1e-24", "450 K": 1.7e-21}, "its_activation_energy_near_300_K_eV": 0.29}}, "hole_capture": {"reaction": "Ga_Al–Ge_Al(-3) + h⁺ → Ga_Al–Ge_Al(-2)", "centre": "attractive", "energy_released_eV": {"HSE06": 7.75, "DD-r²SCAN": 8.88, "HISS": 8.42, "r²SCAN": 7.04}, "barrier_on_the_curves_eV": {"HSE06": "over 2.5", "DD-r²SCAN": "over 2.5", "HISS": "over 2.5", "r²SCAN": "over 2.5"}, "Marcus's_barrier_eV": {"HSE06": "over 2.5", "DD-r²SCAN": "over 2.5", "HISS": "over 2.5", "r²SCAN": "over 2.5"}, "emitted_light_eV": {"HSE06": 6.11, "DD-r²SCAN": 7.16, "HISS": 6.69, "r²SCAN": 5.43}, "its_width_at_0_K_eV": {"HSE06": 0.62, "DD-r²SCAN": 0.62, "HISS": 0.62, "r²SCAN": 0.62}, "doubts_on_the_cross_section": "In HSE06 the capture releases over three times its relaxation energy, where one vibration gives far too little, and other routes usually take over. An attractive centre often captures much faster through its hydrogen-like states.", "direct_multiphonon_cross_section_at_300_K_cm²": {"HSE06": "under 1e-24", "DD-r²SCAN": "under 1e-24", "HISS": "under 1e-24", "r²SCAN": "under 1e-24"}, "in_HSE06": {"coupling_eV_per_u½Å": 0.0075, "coupling_taken_at": "Ga_Al–Ge_Al(-2)", "Sommerfeld_factor_at_300_K": 46.0}}, "agreement_between_methods": {"the_level_lies": {"in the gap's upper half": "HSE06, DD-r²SCAN, HISS and r²SCAN"}, "the_lower_barrier_on_the_curves_is": {"the electron's": "HSE06, DD-r²SCAN, HISS and r²SCAN"}, "the_electron's_capture_is": {"not inverted": "HSE06, DD-r²SCAN, HISS and r²SCAN"}, "the_hole's_capture_is": {"inverted": "HSE06, DD-r²SCAN, HISS and r²SCAN"}, "range_of_λ_among_the_hybrids_as_percent_of_its_mean": 9}, "atoms_in_HSE06": {"orbital_that_takes_the_carrier": "By Löwdin's projections at x = 0.4 and one k-point, which can make like atoms differ, it has 62% on Ge1 (mostly p) and 9% on Al1 (mostly p), and 2% on the half of the atoms that is furthest from the defect.", "bonds_and_near_distances_that_change_most_Å_from_-2_to_-3": ["O11–Al1 2.067 → 2.590", "Al1–O10 2.066 → 2.582", "Al1–O9 2.065 → 2.578", "Al2–O12 2.011 → 2.078", "O8–Ga1 2.220 → 2.286", "O11–Al3 1.942 → 1.880"], "columns": "atom | place at x = 0, in Å from the defect's middle | move to x = 1, in Å | moments at x = 0 and 1, in μB | Bader charges likewise", "nearest_atoms": ["Ga1 | 0.00 -1.33 0.67 | 0.00 0.07 -0.01 | 0.01 0.00 | 2.04 2.04", "Ge1 | 0.00 1.33 -0.67 | 0.00 -0.02 0.06 | 0.51 0.00 | 0.80 0.13", "O1 | -0.81 0.01 1.60 | -0.01 -0.04 0.09 | 0.03 0.00 | -1.58 -1.58", "O2 | 1.73 -1.55 1.45 | 0.00 0.01 -0.01 | 0.00 0.00 | -1.63 -1.63", "O3 | -0.95 -2.83 1.43 | 0.00 0.01 -0.01 | 0.00 0.00 | -1.63 -1.64", "O4 | 0.93 -0.49 -0.81 | 0.03 -0.04 -0.04 | 0.02 0.00 | -1.59 -1.59", "O5 | 1.12 3.03 -0.77 | 0.00 0.01 -0.01 | 0.02 0.00 | -1.67 -1.68", "O6 | -2.04 1.45 -0.77 | -0.01 0.01 -0.01 | 0.02 0.00 | -1.67 -1.68", "O7 | -1.48 -1.43 -0.78 | 0.00 0.01 0.01 | 0.00 0.00 | -1.66 -1.66", "O8 | 0.74 -2.83 -0.79 | 0.00 -0.02 -0.02 | 0.00 0.00 | -1.67 -1.68", "Al1 | 0.00 1.33 -3.59 | 0.00 0.00 0.57 | 0.07 0.00 | 2.57 2.46", "Al2 | 2.38 -0.06 -4.25 | -0.04 0.01 -0.04 | 0.00 0.00 | 2.59 2.59", "O9 | 0.74 2.59 -5.05 | 0.03 0.04 -0.06 | 0.00 0.00 | -1.73 -1.71", "O10 | -1.46 1.33 -5.05 | -0.05 0.00 -0.06 | 0.00 0.00 | -1.73 -1.71", "O11 | 0.72 0.06 -5.06 | 0.03 -0.05 -0.07 | 0.00 0.00 | -1.72 -1.72", "O12 | 3.88 -0.07 -2.92 | 0.02 -0.01 0.00 | 0.00 0.00 | -1.73 -1.73", "Al3 | 0.00 1.33 -6.34 | 0.00 0.00 0.10 | 0.00 0.00 | 2.59 2.59"]}, "curves_in_HSE06": {"columns": "x | Q in u½Å | the cell's energy in eV above its own minimum, of Ga_Al–Ge_Al(-2) | of Ga_Al–Ge_Al(-3). Brackets mark a point that the curve leaves out, as one charge's electrons are changing their state there or before it, and a dash one that wasn't obtained.", "points": ["-0.87 | -2.97 | 2.640 | (4.357)", "-0.69 | -2.33 | 1.442 | (3.227)", "-0.49 | -1.66 | 0.643 | (2.423)", "-0.30 | -1.01 | 0.208 | (1.880)", "0.00 | 0.00 | 0.000 | 1.258", "0.20 | 0.68 | 0.068 | 0.882", "0.40 | 1.36 | 0.241 | 0.546", "0.60 | 2.04 | 0.494 | 0.270", "0.80 | 2.72 | 0.822 | 0.076", "1.00 | 3.39 | 1.242 | 0.000", "1.28 | 4.35 | 2.065 | 0.197", "1.48 | 5.01 | 2.887 | 0.636", "1.68 | 5.70 | 4.034 | 1.436", "1.88 | 6.37 | 5.536 | 2.639"]}, "host_crystal": {"primitive_cell_Å": ["-4.7596 0.0000 0.0000", "2.3798 -4.1219 0.0000", "-2.3798 1.3740 4.3321"], "supercell_matrix": [[-2, -3, -1], [0, 2, -1], [3, 0, -1]], "nearest_image_Å": 12.7, "means_over_directions_in_r²SCAN": {"optical_permittivity": 3.1, "static_permittivity": 10.1, "mean_longitudinal_optical_phonon_meV": 108}, "masses_of_one_band_and_valley_in_HSE06": {"electron": {"density_of_states": 0.38, "harmonic_mean": 0.38}, "hole": {"density_of_states": 2.1, "harmonic_mean": 0.9}}}, "notes_on_the_results": {"notes_with_values_in_HSE06_unless_they_name_another_method": ["Ga_Al–Ge_Al(-2) is never the lowest charge (a negative U), by at least 0.03 eV: -1 and -3 are equal at 7.71 eV from the valence band's edge.", "This Ga_Al–Ge_Al(-3) lies 0.07 eV above the lowest that was found at that charge, and so is metastable. The level between the two charges' lowest states is at 7.68 eV from the valence band's edge.", "In the search for starts this pair at -3 lay above its separated parts at every Fermi level, so there it isn't bound, and would last only while they can't move.", "In DD-r²SCAN and HISS an atom moves by over 0.6 Å, so one straight vibration describes the change only roughly."]}, "run_times": ["HSE06 relaxation and search for lower electronic states in our DFT code, 4 runs (190 atoms): 22 to 43 s each on one H100.", "HSE06 in our DFT code: both charges' relaxations, the points of both curves, and the searches for lower electronic states (190 atoms): 213 s on one H100.", "HSE06 relaxation of the perfect supercell, and band edges in the primitive cell, in our DFT code (190 atoms): 22 s on one H200.", "HSE06 electron–phonon couplings with the band edges in our DFT code (190 atoms): 98 s on one H100.", "DD-r²SCAN in our DFT code: both charges' relaxations, the points of both curves, and the searches for lower electronic states (190 atoms): 253 s on one H100.", "DD-r²SCAN relaxation of the perfect supercell, and band edges in the primitive cell, in our DFT code (190 atoms): 14 s on one H200.", "HISS in our DFT code: both charges' relaxations, the points of both curves, and the searches for lower electronic states (190 atoms): 334 s on one H100.", "HISS relaxation of the perfect supercell, and band edges in the primitive cell, in our DFT code (190 atoms): 28 s on one H200.", "r²SCAN in our DFT code: both charges' relaxations, the points of both curves, and the searches for lower electronic states (190 atoms): 602 s on 32 vCPUs (Intel Xeon 6975P-C).", "r²SCAN relaxation of the perfect supercell, and band edges in the primitive cell, in our DFT code (190 atoms): 12 s on 32 vCPUs (AMD EPYC)."]}